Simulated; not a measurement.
{"formula": "Ba2LaTaO6", "space_group": "P2_1/c", "property": "band gap under pressure", "method": {"name": "r²SCAN, from cells of slightly less and more volume with the shape and atoms relaxed, at 0 K", "program": "dft", "known_error": "In our tests of r²SCAN on nine mostly stiff crystals without moments, the gap's dE/d ln V was on average 1.0 eV from the measured one and its dE/dP 7 meV per GPa, though a soft crystal's error per GPa can be many times that."}, "notes": ["The slopes leave out spin–orbit coupling, which can change them.", "The remaining notes are on the crystal's structure and ground state.", "In a wide-gap oxide of Ti, V, Nb, Ta, Mo or W, the gap in r²SCAN is typically 0 to 15% below the measured edge of absorption, by our tests."], "caution": "Some of these results are doubtful; see the notes after them.", "values": {"gap_slope_with_pressure_meV_per_GPa": 12.4, "gap_slope_with_log_volume_eV": -1.63, "least_direct_gap_slope_with_log_volume_eV": -3.13, "hydrostatic_bulk_modulus_GPa": 131}, "structure": {"cell": {"a": 6.165, "b": 6.097, "c": 10.537, "beta": 125.15}, "sites": [["Ba", "4e", 0.2585, 0.0067, 0.752], ["La", "2a", 0, 0, 0], ["Ta", "2d", 0.5, 0, 0.5], ["O", "4e", 0.2029, 0.0045, 0.2737], ["O", "4e", 0.3053, 0.7222, 0.0387], ["O", "4e", 0.3227, 0.2395, 0.5391]], "relaxed_in": "r²SCAN", "starting_structure": "a calculated one from the Materials Project"}, "ground_state": {"method": "r²SCAN", "program": "dft", "energy_above_hull_meV_per_atom": 0, "band_gap_eV": 4.13, "band_gap_with_spin_orbit_eV": 4.11, "magnetic_order": "none"}, "notes_on_the_results": {"notes": ["With 2% less and more volume (steps of 0.02 in ln V), and the shape and atoms relaxed, the pressure changes by +2.72 and −2.50 GPa, which is a bulk modulus of 131 GPa. Each 1% of volume changes a by 0.23%, b by 0.39% and c by 0.35%, and the angles too.", "The r²SCAN gap changes by +30 meV when squeezed and by −35 meV when stretched, so dE/d ln V is −1.63 eV and dE/dP is 12.4 meV per GPa.", "The least direct gap changes by +63 meV when squeezed and by −63 meV when stretched, so its dE/d ln V is −3.13 eV and its dE/dP is 24.0 meV per GPa.", "Its elastic constants didn't settle whether the structure is mechanically stable, and these results are for it with its symmetry kept."]}, "run_times": {"this_property": ["r²SCAN relaxation in a fixed cell, 9 runs (20 atoms, 108 k-points): from 17 s (1 step) to 38 s (6 steps) on 16 vCPUs (AMD EPYC), summing to 3.7 min.", "r²SCAN single point with band energies, 3 runs (20 atoms, 36 k-points): from 13 s to 14 s (both of those: bands at 51 k-points) on 16 vCPUs (AMD EPYC), summing to 41 s.", "Together these used 70 vCPU-minutes."]}}